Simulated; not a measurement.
{"formula": "Mg3(AsO4)2", "space_group": "P2_1/c", "property": "spin–orbit splittings at the band edges", "method": {"name": "r²SCAN with spin–orbit coupling", "program": "dft", "known_error": "In our tests on 11 semiconductors with no atom heavier than tellurium, r²SCAN's split-off energies were typically 5% under the measured ones (in Carrier and Wei, arXiv:cond-mat/0403409), while its gaps are usually too narrow, and its spin splittings have had only one test against measurement (Sakano et al., arXiv:1205.3005)."}, "notes": ["The bands, and so the gap, were made self-consistent with spin–orbit coupling, with no atom moved.", "The crystal has an inversion, which with time reversal keeps every level twofold, so no band's spins are split.", "Coordinates of k are in the reciprocal axes of the conventional cell.", "The remaining notes are on the crystal's structure and ground state.", "The gap in r²SCAN is typically 20 to 30% too narrow, by our tests."], "caution": "The crystal's structure or ground state is in some doubt; see the notes after the results.", "values": {"r²SCAN_gap_without_the_coupling_eV": 4.75, "r²SCAN_gap_with_the_coupling_eV": 4.75, "valence_top_at": "near k = (0.02, 0.21, 0.35)", "conduction_bottom_at": "Γ", "valence_spin_splitting_meV": 0, "valence_spin_splitting_coefficient_α_eV_Å": 0, "conduction_spin_splitting_meV": 0, "conduction_spin_splitting_coefficient_α_eV_Å": 0}, "structure": {"cell": {"a": 5.313, "b": 8.326, "c": 9.012, "beta": 120.39}, "sites": [["Mg", "2a", 0, 0, 0], ["Mg", "4e", 0.0028, 0.1428, 0.6033], ["As", "4e", 0.349, 0.6961, 0.3054], ["O", "4e", 0.1727, 0.6244, 0.7413], ["O", "4e", 0.2014, 0.5654, 0.1403], ["O", "4e", 0.2652, 0.6474, 0.4573], ["O", "4e", 0.2899, 0.199, 0.115]], "relaxed_in": "r²SCAN", "starting_structure": "a calculated one from the Materials Project"}, "ground_state": {"method": "r²SCAN", "program": "dft", "energy_above_hull_meV_per_atom": 7, "magnetic_order": "none"}, "notes_on_the_results": {"notes": ["Without the coupling, neither edge is a threefold level that lies clear of the other bands, so no split-off energy is given.", "The remaining notes are on the crystal's structure and ground state.", "The crystal lies 7 meV per atom above another structure of this formula, one from the Materials Project in space group I-4."]}, "run_times": {"this_property": ["r²SCAN+SOC single point with band energies (26 atoms, 36 k-points, with a search for the band edges over many further k-points): 32 s on 16 vCPUs (AMD EPYC)."]}}